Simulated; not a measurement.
{"formula": "La2Rh3Sb2", "space_group": "I2_13", "property": "Mössbauer parameters", "of": {"nucleus": "121Sb"}, "method": {"name": "r²SCAN", "program": "dft", "known_error": "In our tests its isomer shifts missed 16 measured ones by 0.5 mm/s on average, and its quadrupole couplings missed 83 measured ones of various elements, three of them Sb's, by 10% in the median."}, "notes": ["The parameters are for atoms at rest. Velocities are for the γ ray of 37.13 keV. The coupling is eQVzz, for the ground level's tabulated quadrupole moment Q of −543 mb (Stone, IAEA, INDC(NDS)-0833, 2021).", "The isomer shift is against InSb, from the density at the nucleus by a straight line that is fitted to the measured shifts of 16 sites. In our tests that line put InSb itself at +0.47 mm/s, and not at zero. How well it ranks similar crystals hasn't been tested.", "Spin–orbit coupling is left out, which can move the gradients at and beside Sb. In our tests it moved some heavy elements' by next to nothing, and Bi's in Bi₂Se₃ by over half."], "values": {"sites": {"Sb": {"isomer_shift_mm_per_s": 0.6, "quadrupole_coupling_mm_per_s": 8.86, "Vzz_1e21_V_per_m2": -20.2, "asymmetry": 0, "Vzz_axis": "along ⟨111⟩"}}}, "structure": {"cell": {"a": 8.726}, "sites": [["La", "8a", 0.0046, 0.0046, 0.0046], ["Rh", "12b", 0.2226, 0, 0.25], ["Sb", "8a", 0.2882, 0.2882, 0.2882]], "relaxed_in": "r²SCAN", "starting_structure": "a calculated one from the Alexandria database"}, "ground_state": {"method": "r²SCAN", "program": "dft", "energy_above_hull_meV_per_atom": 24, "magnetic_order": "none"}, "notes_on_the_results": {"notes": ["By Löwdin's projections, Sb's valence shell holds 1.59 s and 3.53 p electrons, of which the p orbital along the axis of Vzz holds 1.26 electrons, and the two across it 1.13 each on average. These counts move charge from anions to cations, so they compare only between sites with like neighbours, and to about 0.03 electron. In our tests an imbalance of under 0.2 electron followed the gradient poorly. In a few test crystals an s electron was worth about −19 mm/s of shift, and a p electron +1."]}, "run_times": {"this_property": ["r²SCAN single point with electric field gradients (14 atoms, 9×9×9 k-mesh): 16 s on 16 vCPUs (AMD EPYC).", "r²SCAN single point with electric field gradients (14 atoms, 256 k-points): 39 s on 4 vCPUs (AMD EPYC).", "r²SCAN single point (14 atoms, 256 k-points): 68 s on 4 vCPUs (Intel Xeon).", "Together these used 11 vCPU-minutes."]}}